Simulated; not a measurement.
{"material": "amorphous Al₅₇Hf₄₃ oxynitride with 5% N", "nominal_atomic_percent": {"Al": 21.32, "Hf": 16.09, "N": 3.13, "O": 59.46}, "how_its_cells_were_made": "The learned potential PET-MAD-S 1.6 cooled 6 melts of about 99 atoms (starting temperature 3800 to 4300 K) at 84 to 94 K/ps, with its pressure corrected to DFT's, to 45% of their starting temperature, and then to 300 K in a few ps. VASP, in r²SCAN+rVV10 without spin, then relaxed each glass's atoms and volume at 0 K. Springs kept the hot anions from pairing. So fast a quench leaves more disorder than a real glass has, and the composition may really crystallise or unmix.", "cell": "Number 1 of 6. One cell's values scatter about the glass's.", "atoms_in_the_cell": {"Al": 21, "Hf": 16, "N": 3, "O": 59}, "structure": {"method": "A learned potential's quench, last relaxed in r²SCAN+rVV10 by our DFT code.", "cubic_cell_side_angstrom": 10.471, "positions_angstrom": {"Al": [[9.9, 8.75, 6.6], [5.19, 1.28, 5.47], [8.01, 1.77, 6.0], [2.34, 9.71, 9.26], [3.18, 1.84, 0.59], [9.39, 2.89, 8.49], [7.82, 5.39, 9.67], [2.37, 10.38, 6.11], [4.11, 9.02, 3.34], [8.8, 6.57, 4.46], [10.02, 10.42, 4.65], [2.21, 4.67, 2.71], [5.1, 6.33, 9.81], [0.86, 1.54, 9.56], [4.18, 6.35, 4.9], [1.46, 3.14, 6.61], [10.06, 5.93, 1.64], [7.59, 4.05, 1.56], [5.9, 2.49, 0.07], [1.68, 9.78, 2.73], [5.06, 9.48, 0.07]], "Hf": [[9.99, 8.47, 9.77], [9.84, 5.85, 7.16], [9.83, 3.36, 4.1], [6.66, 4.53, 6.58], [4.99, 4.0, 3.3], [5.95, 0.9, 2.47], [7.94, 0.56, 9.36], [4.33, 2.05, 8.07], [2.4, 1.94, 3.62], [6.3, 7.12, 2.08], [9.15, 0.96, 1.85], [2.32, 7.11, 7.9], [2.64, 7.21, 0.74], [6.87, 9.14, 4.85], [6.91, 7.98, 8.39], [2.39, 4.2, 9.25]], "N": [[4.59, 2.14, 3.98], [3.03, 3.52, 7.51], [3.3, 6.01, 9.49]], "O": [[0.27, 7.73, 7.76], [5.46, 9.12, 1.84], [2.6, 9.18, 7.58], [6.86, 3.99, 10.37], [1.65, 2.75, 0.12], [6.63, 9.58, 9.7], [2.68, 10.13, 4.24], [8.04, 5.87, 5.93], [8.68, 6.83, 8.87], [5.02, 7.64, 4.0], [6.27, 5.75, 8.38], [10.09, 7.53, 1.03], [8.77, 9.41, 5.38], [8.9, 5.03, 0.7], [7.69, 7.64, 3.57], [3.13, 6.74, 6.17], [7.86, 3.39, 5.34], [8.69, 9.31, 8.15], [9.55, 1.96, 10.02], [5.23, 10.19, 4.1], [9.6, 5.45, 3.33], [4.8, 0.9, 0.74], [2.42, 0.71, 1.91], [4.2, 3.09, 10.02], [2.87, 0.98, 9.3], [10.03, 7.19, 5.56], [0.04, 4.15, 6.08], [8.59, 4.41, 8.23], [10.44, 9.9, 3.01], [6.83, 6.73, 0.17], [1.39, 5.63, 1.52], [9.08, 9.98, 0.38], [7.74, 0.23, 3.11], [0.62, 2.58, 8.12], [0.67, 10.27, 9.43], [6.64, 5.21, 2.62], [9.47, 1.54, 5.05], [0.32, 1.91, 2.91], [3.35, 9.17, 0.14], [3.52, 5.48, 3.51], [5.97, 2.92, 1.9], [5.03, 7.99, 9.17], [1.83, 1.71, 5.59], [0.65, 9.88, 5.95], [6.79, 0.59, 5.71], [7.32, 1.31, 0.78], [5.38, 5.06, 5.16], [1.53, 7.97, 9.74], [1.03, 5.4, 8.27], [8.59, 2.95, 2.5], [3.99, 0.65, 6.6], [6.15, 1.63, 9.0], [4.53, 6.58, 1.17], [5.68, 2.72, 6.63], [2.64, 8.32, 2.52], [1.44, 3.8, 3.98], [6.43, 8.26, 6.52], [3.24, 3.32, 2.13], [8.48, 1.67, 7.67]]}}, "density": {"method": "The volume that VASP's r²SCAN+rVV10 gave after the learned potential's quench.", "known_error": "It was 4% from the measured density (root mean square) in 45 oxide glasses and dense films.", "g_per_cm3": 6.38}, "thermal_conductivity": {"method": "Calculated by the harmonic theory of Allen and Feldman, in r²SCAN+rVV10 without spin, by our plane-wave PAW DFT code. That relaxed the cell's atoms again at its volume, to 0.003 eV/Å, and found its force constants by perturbation theory, at 500 eV and Γ. They were interpolated to 4×4×4 wavevectors, with the long-ranged forces of the Born charges. A mode's diffusivity sums its couplings to the others by the heat flux, and we gave that sum's delta function a Gaussian's standard deviation of 1.4 meV, which is four spacings of the lower half of the modes. The modes have Bose–Einstein statistics, and the structure is frozen at every temperature. Anharmonicity, the long free paths of sound waves, any electrons' heat and a film's interfaces are left out.", "known_error": "It usually reads low, and it failed its check on films. For about 55 bulk oxide glasses at room temperature, it gave a median 0.8 of the measured value, and 0.65 to 1.1 for eight in ten. About a quarter of those were measured as diffusivities, which we multiplied by our own heat capacities. For 19 oxide and nitride films the median was 0.8 too, but that range was 0.5 to 1.6, and it predicted the changes between one laboratory's films no better than assuming none. In–Zn and In–Ga–Zn oxides read 0.45 to 0.75, and no oxide of Hf or Zr could be checked. Other temperatures are nearly unchecked, and the cold values can be much lower still, as Si₃N₄'s was at 100 K.", "at_300_k_w_per_m_k": 0.866, "along_x_y_and_z_at_300_k_w_per_m_k": [0.909, 0.865, 0.823], "by_temperature_w_per_m_k": {"100 K": 0.359, "150 K": 0.534, "200 K": 0.676, "250 K": 0.785, "300 K": 0.866, "400 K": 0.971, "500 K": 1.03, "600 K": 1.07}}, "dielectric_response": {"method": "Perturbation theory in r²SCAN+rVV10 by our DFT code, on a shifted 2×2×2 mesh, with the ions' part from the harmonic modes at Γ. One soft mode can dominate that part in a cell.", "known_error": "These weren't themselves checked against measurements. In 356 oxide cells both constants were a median 2% above those of a method in VASP, whose static constant erred by about 25% against measured oxides. That one was 1.6 to 1.8 times too high for five of nine films with much La or Zr, and only 0.4 to 0.6 of the four highest measured constants, those of Nb₂O₅, SrTa₂O₆, LaLuO₃ and a bismuth borate.", "electronic_dielectric_constant": 3.65, "static_dielectric_constant": 13.2, "mean_born_charges_e": {"Al": 2.88, "Hf": 4.66, "N": -2.64, "O": -2.15}}, "run_times": ["r²SCAN+rVV10 relaxation, perturbation theory with a field and Allen–Feldman sums in our DFT code (99 atoms): 561 s on 16 vCPUs (AMD EPYC)."]}